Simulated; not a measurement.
{"material": "amorphous Si₉₄P₆ oxide", "family": "silicate glasses and oxynitrides", "design": {"base": "Si", "second": "P", "second_percent": 6, "third": null, "third_percent": 0, "fourth": null, "fourth_percent": 0, "nitrogen": 0}, "nominal_atomic_percent": {"O": 67.0, "P": 1.98, "Si": 31.02}, "method": "One cell of this glass, which learned potentials quenched from the melt and DFT then relaxed. One cell's values scatter about the glass's. Springs kept the hot anions from pairing. So fast a quench leaves more disorder than a real glass has, and the composition may really crystallise or unmix. VASP then calculated the cells in r²SCAN+rVV10 at one k-point, without spin. A cell counts as relaxed if no force is over 0.15 eV/Å. A learned potential proposes how the ions follow a strain or a field, and directions in which it slides are pinned. That can leave one cell's modulus a fifth too high. The moduli are Voigt's averages, an upper bound. Neighbours are counted within 1.32 times the cation's usual distance to its three nearest anions, and their means are over the cations. The mean bond length averages each kind of bond's median. The formation energy is from the elements' crystals and molecules, whose runs had their own cutoff and k-meshes, with no correction. The electrons' responses are plain r²SCAN's. The spectrum is of independent electrons on a finer mesh, with the empty bands raised by HSE06's shift. Tauc's line is fitted where α is 30,000 to 200,000 per cm, and no gap is given where it ends well below the cells' lowest transitions. The index is at 633 nm, from ε∞ in a finite field, with that spectrum's dispersion.", "check_against_measurements": {"summary": "Against measurements on dense films and bulk glasses of oxides and oxynitrides, this method's mean error, and its root-mean-square error in a change, were: density 1% low and 5% (45 cases); Young's modulus 18% low and 21% (29 cases); index 1% high and 3% (34 cases); dielectric constant κ 3% low and 37% (76 cases); Tauc gap 13% low and 23% (31 cases, and 1 with no value). Over amorphous materials of all sorts, they were 1% high and 2% for 50 bond lengths, and 1% high and 13% for 53 coordination numbers. No formation energy or thermal conductivity was compared.", "properties": {"density": {"bar": "met", "least_change_taken_as_resolved": "12%"}, "Young's modulus": {"bar": "missed, with an error in a change of 21% (23% among films), against a bar of 11% and 64% for predicting no change", "least_change_taken_as_resolved": "26%"}, "refractive index": {"bar": "missed, with an error in a change of 4.1% among films, against a bar of 3.5% and 19% for predicting no change", "least_change_taken_as_resolved": "7%"}, "dielectric constant κ": {"bar": "missed, with an error in a change of 37% (45% among films), against a bar of 15% and 90% for predicting no change", "least_change_taken_as_resolved": "45%"}, "Tauc gap": {"bar": "missed, with an error in a change of 23%, against a bar of 9% and 39% for predicting no change", "least_change_taken_as_resolved": "26%"}, "mean bond length": {"bar": "missed, with an error in a change of 2.7% among films, against a bar of 2% and 22% for predicting no change", "least_change_taken_as_resolved": "4%"}, "mean coordination number": {"bar": "missed, with an error in a change of 13% (15% among films), against a bar of 10% and 69% for predicting no change", "least_change_taken_as_resolved": "17%"}}}, "atoms_in_the_cell": {"O": 67, "P": 2, "Si": 31}, "density_g_per_cm3": 2.262, "youngs_modulus_gpa": 73.178, "mean_coordination": 4.0, "mean_bond_length_angstrom": 1.62, "formation_energy_ev_per_atom": -2.916, "bulk_modulus_gpa": 47.759, "shear_modulus_gpa": 29.398, "failures": [], "structure_from_the_learned_potential": {"cubic_cell_side_angstrom": 11.379, "positions_angstrom": {"O": [[10.551, 5.803, 7.98], [2.658, 0.236, 5.26], [0.426, 1.824, 5.561], [3.409, 5.936, 10.531], [1.878, 6.708, 3.965], [2.866, 9.218, 4.068], [6.632, 5.914, 11.254], [6.713, 8.462, 0.066], [3.5, 2.936, 10.238], [1.303, 0.416, 10.054], [6.301, 4.105, 6.169], [2.2, 10.483, 7.889], [6.055, 2.518, 10.51], [2.34, 5.65, 1.6], [8.493, 3.05, 10.718], [1.59, 8.407, 6.143], [10.264, 9.054, 1.497], [10.449, 4.721, 10.438], [10.334, 7.318, 10.011], [1.462, 6.955, 9.235], [5.106, 8.709, 6.906], [7.43, 5.958, 4.419], [0.687, 10.912, 1.257], [0.135, 8.972, 8.293], [11.161, 1.906, 2.325], [0.703, 8.938, 10.904], [8.579, 5.221, 6.621], [10.942, 2.188, 11.046], [8.143, 0.976, 9.124], [7.233, 2.994, 8.257], [5.809, 4.946, 8.843], [4.512, 3.027, 7.75], [0.568, 4.389, 3.093], [3.857, 0.341, 9.424], [9.292, 1.603, 6.519], [4.113, 11.31, 2.992], [7.177, 10.184, 6.579], [4.647, 6.919, 1.199], [8.564, 8.153, 7.251], [0.661, 11.366, 3.725], [7.442, 9.599, 9.023], [6.715, 8.486, 4.591], [9.129, 7.865, 3.529], [4.661, 9.231, 9.888], [9.855, 3.853, 1.504], [10.622, 3.854, 6.61], [2.433, 4.557, 8.495], [0.234, 8.711, 3.835], [0.302, 10.683, 6.21], [9.887, 3.078, 4.217], [8.297, 5.762, 9.308], [6.176, 6.514, 6.646], [10.67, 1.147, 8.663], [6.063, 10.908, 10.767], [9.271, 10.569, 7.676], [10.322, 10.929, 10.822], [6.15, 7.39, 9.074], [4.553, 4.288, 0.786], [4.628, 1.738, 1.059], [11.284, 6.735, 2.205], [10.672, 6.133, 5.445], [3.785, 6.739, 8.003], [5.03, 10.474, 5.122], [6.998, 7.195, 2.253], [3.557, 10.822, 0.499], [2.249, 1.882, 8.13], [2.259, 1.372, 1.974]], "P": [[8.145, 9.503, 7.626], [10.139, 5.347, 6.549]], "Si": [[2.771, 6.047, 9.065], [0.344, 8.05, 9.601], [10.551, 8.078, 2.784], [0.83, 0.715, 2.311], [5.244, 7.315, 7.681], [2.36, 0.411, 8.825], [10.36, 2.541, 5.693], [9.272, 0.796, 7.948], [7.452, 2.332, 9.721], [7.592, 7.421, 3.72], [6.306, 9.356, 10.17], [3.164, 3.116, 8.656], [1.032, 0.365, 5.234], [6.014, 9.391, 5.741], [4.45, 10.733, 10.538], [1.632, 8.231, 4.514], [3.641, 0.612, 1.627], [5.936, 3.755, 7.713], [11.14, 9.902, 0.432], [6.222, 7.145, 0.872], [3.623, 10.633, 4.367], [4.702, 2.903, 11.329], [6.759, 5.977, 9.656], [1.181, 5.864, 2.736], [3.7, 5.682, 0.716], [11.128, 0.831, 10.183], [9.884, 5.877, 9.465], [7.14, 5.472, 5.909], [9.941, 3.443, 11.304], [10.71, 3.367, 2.816], [1.061, 9.586, 7.131]]}}, "structure_relaxed_by_dft": {"cubic_cell_side_angstrom": 11.374, "positions_angstrom": {"O": [[10.543, 5.795, 7.985], [2.684, 0.243, 5.314], [0.421, 1.825, 5.547], [3.408, 5.936, 10.516], [1.886, 6.705, 3.959], [2.876, 9.219, 4.103], [6.614, 5.912, 11.25], [6.705, 8.459, 0.071], [3.487, 2.925, 10.23], [1.296, 0.398, 10.025], [6.296, 4.119, 6.17], [2.205, 10.455, 7.884], [6.048, 2.538, 10.494], [2.321, 5.647, 1.585], [8.51, 2.987, 10.728], [1.568, 8.387, 6.145], [10.253, 9.043, 1.49], [10.431, 4.704, 10.428], [10.325, 7.31, 10.016], [1.454, 6.951, 9.22], [5.083, 8.704, 6.879], [7.44, 5.954, 4.42], [0.661, 10.917, 1.253], [0.12, 8.973, 8.295], [11.136, 1.893, 2.376], [0.703, 8.937, 10.9], [8.591, 5.218, 6.615], [10.971, 2.181, 11.067], [8.076, 0.963, 9.078], [7.267, 3.054, 8.273], [5.782, 4.96, 8.835], [4.528, 3.005, 7.759], [0.568, 4.384, 3.101], [3.86, 0.339, 9.407], [9.281, 1.596, 6.505], [4.051, 11.33, 2.994], [7.183, 10.147, 6.595], [4.632, 6.921, 1.199], [8.607, 8.141, 7.276], [0.761, 11.361, 3.715], [7.46, 9.579, 9.026], [6.719, 8.481, 4.588], [9.13, 7.859, 3.528], [4.652, 9.22, 9.875], [9.853, 3.846, 1.508], [10.621, 3.849, 6.621], [2.439, 4.549, 8.476], [0.244, 8.714, 3.82], [0.311, 10.685, 6.203], [9.865, 3.103, 4.23], [8.279, 5.76, 9.306], [6.208, 6.532, 6.66], [10.624, 1.179, 8.677], [6.066, 10.897, 10.746], [9.273, 10.564, 7.678], [10.305, 10.922, 10.805], [6.137, 7.404, 9.072], [4.534, 4.288, 0.786], [4.64, 1.729, 1.048], [11.274, 6.727, 2.206], [10.694, 6.125, 5.458], [3.78, 6.735, 7.991], [5.059, 10.485, 5.095], [6.988, 7.186, 2.256], [3.56, 10.814, 0.491], [2.244, 1.872, 8.111], [2.24, 1.405, 1.895]], "P": [[8.165, 9.484, 7.635], [10.148, 5.342, 6.555]], "Si": [[2.764, 6.041, 9.05], [0.338, 8.045, 9.599], [10.547, 8.074, 2.779], [0.836, 0.728, 2.3], [5.236, 7.318, 7.671], [2.362, 0.4, 8.805], [10.351, 2.544, 5.693], [9.244, 0.8, 7.939], [7.446, 2.33, 9.716], [7.595, 7.414, 3.718], [6.304, 9.336, 10.154], [3.164, 3.104, 8.644], [1.057, 0.375, 5.238], [6.016, 9.387, 5.733], [4.452, 10.726, 10.523], [1.634, 8.225, 4.515], [3.624, 0.623, 1.608], [5.939, 3.758, 7.716], [11.122, 9.899, 0.427], [6.209, 7.143, 0.878], [3.625, 10.643, 4.382], [4.694, 2.904, 11.32], [6.741, 5.981, 9.65], [1.179, 5.858, 2.737], [3.685, 5.684, 0.708], [11.122, 0.832, 10.18], [9.866, 5.872, 9.465], [7.151, 5.476, 5.913], [9.949, 3.426, 11.306], [10.696, 3.369, 2.83], [1.051, 9.574, 7.129]]}}, "run_times": ["melt and quench on the learned potential PET-MAD-S 1.6 (with VASP's single points, to correct its pressure), 6 runs (100 atoms): 3,804 to 7,170 s each on 4 vCPUs (AMD EPYC, Intel Xeon).", "r²SCAN+rVV10 relaxation in VASP, 6 runs (100 atoms): 264 to 496 s each on 16 vCPUs (AMD EPYC, Intel Xeon).", "r²SCAN response to a field in VASP, 4 runs (100 atoms): 648 to 1,640 s each on 16 vCPUs (AMD EPYC, Intel Xeon).", "r²SCAN response to a field in VASP (again, by damped steps, as the Born charges had missed their sum rule), 3 runs (100 atoms): 1,008 to 2,924 s each on 16 vCPUs (AMD EPYC, Intel Xeon).", "r²SCAN+rVV10 force constants in VASP, 4 runs (100 atoms): 435 to 717 s each on 16 vCPUs (AMD EPYC, Intel Xeon).", "r²SCAN+rVV10 elastic constants in VASP, 6 runs (100 atoms): 817 to 1,440 s each on 16 vCPUs (AMD EPYC).", "HSE06 levels in VASP, 4 runs (100 atoms): 117 to 160 s each on 16 vCPUs (AMD EPYC).", "r²SCAN optical spectrum in VASP, 4 runs (100 atoms): 417 to 1,061 s each on 16 vCPUs (AMD EPYC, Intel Xeon)."]}